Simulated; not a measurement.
{"formula": "NaPuBe2H8", "space_group": "P-3", "property": "orbital make-up of the electronic states", "method": {"name": "r²SCAN, with Löwdin's projections of the states", "program": "our DFT code", "known_error": "In our tests on 61 crystals, our DFT code and VASP agreed within 0.05 eV on a centre and 1 point on a share nine times in ten, but another choice of orbitals often changes a share by 10 to 60% of itself, and typically moves a centre by 0.1 eV, or by 0.3 for an early metal's d and 0.7 for a metal's p."}, "notes": ["Our DFT code projects the states on free atoms' orbitals, made orthogonal by Löwdin's method, and our own script averages over energy, so counts and shares are approximate.", "A shell's centre is the mean energy of the middle 80% of its filled states, over all its element's atoms, and its marks are the means around their 10% and 90% points. Its count includes its share of the bonds, so a formally empty shell has one too.", "Energies are from the Fermi level, and states are counted down to −12 eV, or −17 for Pu 6d. A shell may have gaps between its marks, so its centre is a mean and needn't be a level. Weight in a distant band can pull a mark far out, and the centre too.", "In reality the 5f states of Pu are much changed by spin–orbit coupling and by correlation, which are left out, so their figures are only a rough guide.", "Densities of states are of both spins, and are converged to about 5%, except beside narrow peaks and in dips. Those at the Fermi level are averaged over about 0.1 eV, so beside a steep edge they take in its tail.", "The rest of the states lies in shells that aren't named, such as most elements' outer s, or in no orbital, as between the atoms. Most metals' empty p shells aren't projected on, so their neighbours' counts and shares take in part of that weight.", "The d shell of Pu is wide enough to take in part of the neighbours' states, so its weight in the filled states and at the Fermi level can be too high.", "The remaining notes are on the crystal's structure and ground state.", "A partly filled 5f shell has several states in r²SCAN, and a calculation can end in one that is up to 0.1 eV per atom above the lowest, with another gap and another ranking of the magnetic orders. In our tests, r²SCAN's volumes for metals with moments on plutonium ran from 6% too small to 10% too large.", "The ground state's moments on plutonium are the spins alone, without the orbital moments that spin–orbit coupling brings. The real moments on plutonium, and their order, may be quite different, and in many such metals they vanish.", "DFT can miss strong correlation in the 5f bands of plutonium, so the real states at the Fermi level may be quite different.", "r²SCAN can give a metal moments that are too large, or that the real one lacks, and can choose the wrong order."], "caution": "Some of these results are doubtful; see the notes after them.", "structure": {"cell": {"a": 4.505, "c": 7.181}, "sites": [["Na", "1a", 0, 0, 0], ["Pu", "1b", 0, 0, 0.5], ["Be", "2d", "1/3", "2/3", 0.2949], ["H", "2d", "1/3", "2/3", 0.4996], ["H", "6g", 0.0898, 0.3292, 0.2437]], "relaxed_in": "r²SCAN", "starting_structure": "a calculated one from the Alexandria database"}, "values": {"filled_shells": {"Pu 6d": {"electrons_per_atom": 2.0, "centre_eV": -5.21, "lower_mark_eV": -7.2, "upper_mark_eV": -3.8}, "Pu 5f": {"electrons_per_atom": 5.4, "centre_eV": -1.62, "lower_mark_eV": -2.9, "upper_mark_eV": -0.7}, "H 1s": {"electrons_per_atom": 1.1, "centre_eV": -4.94, "lower_mark_eV": -7.4, "upper_mark_eV": -3.5}}, "states_at_the_fermi_level_per_eV_per_atom": 0.031, "mean_states_per_eV_per_atom_in_ranges_from_the_fermi_level": {"−1.5 to 0 eV": 0.11, "−0.3 to 0 eV": 0.016, "0 to 0.3 eV": 0.41, "0 to 1.5 eV": 0.15}, "shares_at_the_fermi_level_percent": {"Pu 5f": 85, "H 1s": 3, "Pu 6d": 1, "the rest": 11}, "states_at_the_fermi_level_per_eV_per_atom_of_its_element": {"Pu 6d": 0.003, "Pu 5f": 0.32, "H 1s": 0.002}}, "ground_state": {"method": "r²SCAN", "program": "our DFT code", "energy_above_hull_meV_per_atom": 24, "magnetic_order": "ferromagnetic", "kind_of_order_is_decided_in_this_method": false}, "notes_on_the_results": {"notes": ["Averaged over about 0.1 eV, the curve that gives the ranges' means has 0.081 at its own Fermi level, so the figures at the Fermi level depend much on how the states are smeared and sampled.", "Within 1.5 eV of the Fermi level the density of states, per eV and atom and averaged over about 0.1 eV, is highest (0.53) at +0.20 eV. It stays above half of that from +0.08 to +0.38 eV. Unaveraged, it is under 0.002, as in a gap or a very light band, from about −1.77 to −1.07 eV.", "The remaining notes are on the crystal's structure and ground state.", "The magnetic order is undecided, since the lowest states are too close to rank with confidence.", "The ground state's bands, in r²SCAN, touch or overlap only slightly, and that functional can close a real gap.", "Spin–orbit coupling takes the ground state's density of states at the Fermi level from 0.03 to 0.26 per eV per atom."]}, "run_times": {"this_property": ["Our DFT code, r²SCAN single point with density of states (12 atoms, 405 k-points, 2,601-point k-mesh for the density of states, spin-polarised): 78 s on 16 vCPUs (Intel Xeon)."]}}